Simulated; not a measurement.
{"formula": "C14H10CdN6S2", "space_group": "P-1", "property": "band gap", "method": {"name": "HSE06, without phonons or spin–orbit coupling, but for the values that name the coupling", "program": "dft", "known_error": "In our tests on 150 semiconductors to which it gave 1 to 4 eV, HSE06 missed the measured gap by 0.3 eV on average, and was up to about 1 eV too narrow in ionic ones."}, "notes": ["Coordinates of k are in the reciprocal axes of the conventional cell."], "structure": {"cell": {"a": 6.027, "b": 7.908, "c": 8.69, "alpha": 109.84, "beta": 101.44, "gamma": 94.21}, "sites": [["Cd", "1a", 0, 0, 0], ["C", "2i", 0.0836, 0.2871, 0.6393], ["C", "2i", 0.0999, 0.6922, 0.4759], ["C", "2i", 0.1124, 0.7795, 0.6475], ["C", "2i", 0.2221, 0.1071, 0.4064], ["C", "2i", 0.2447, 0.1836, 0.5787], ["C", "2i", 0.2694, 0.5785, 0.4226], ["C", "2i", 0.4904, 0.7855, 0.0125], ["N", "2i", 0.0457, 0.1249, 0.2948], ["N", "2i", 0.3297, 0.1721, 0.0069], ["N", "2i", 0.4262, 0.5554, 0.5348], ["H", "2i", 0.1018, 0.3538, 0.7736], ["H", "2i", 0.2545, 0.7677, 0.7394], ["H", "2i", 0.2603, 0.5131, 0.2881], ["H", "2i", 0.3475, 0.0294, 0.3535], ["H", "2i", 0.3911, 0.1676, 0.6647], ["S", "2i", 0.24, 0.7229, 0.0389]], "relaxed_in": "r²SCAN+rVV10", "starting_structure": "a measured one from the Crystallography Open Database"}, "values": {"band_gap_eV": 2.81, "gap_type": "indirect", "valence_top_at": "zone-boundary point k = (0, 0, 0.5)", "conduction_bottom_at": "zone-boundary point k = (0, 0.5, 0)", "least_direct_gap_eV": 2.88, "least_direct_gap_at": "zone-boundary point k = (0, 0, 0.5)", "band_gap_with_spin_orbit_eV": 2.81}, "ground_state": {"method": "r²SCAN+rVV10", "program": "dft", "energy_above_hull_meV_per_atom": 279, "band_gap_eV": 2.12, "magnetic_order": "none"}, "notes_on_the_results": {"notes": ["Spin–orbit coupling doesn't change the gap in r²SCAN on this structure, and so is taken not to change HSE06's.", "The remaining notes are on the crystal's structure and ground state.", "Its volume ends 5% smaller than in the measured structure from which it began. The calculation leaves out thermal and zero-point expansion."]}, "run_times": {"this_property": ["HSE06 single point with band energies (33 atoms, 36 k-points, bands at 6 k-points): 26 s on 32 vCPUs (AMD EPYC).", "r²SCAN single point, 2 runs (33 atoms): 6 s (36 k-points) and 13 s (120 k-points) on 16 vCPUs (AMD EPYC).", "r²SCAN single point with band energies, 2 runs (33 atoms, 36 k-points): 13 s (bands at 45 k-points) and 14 s (bands at 144 k-points) on 16 vCPUs (AMD EPYC).", "r²SCAN+SOC single point with band energies (33 atoms, 36 k-points, with a search for the band edges over many further k-points): 21 s on 16 vCPUs (AMD EPYC).", "Together these used 32 vCPU-minutes.", "Of these, the runs added for a study of the band edges with spin–orbit coupling (methods run: r²SCAN, r²SCAN+SOC) used 18 vCPU-minutes.", "A calculation may also rest on runs that weren't added for it."]}}